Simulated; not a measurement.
{"formula": "(S8)3(AsI3)", "space_group": "R3m", "property": "refractive index and optical absorption", "method": {"name": "r²SCAN+rVV10 by independent particles, moved to HSE06's gap, without excitons, local fields, phonons or spin–orbit coupling", "program": "dft", "known_error": "In our tests on three crystals of molecules or rare-gas atoms the refractive index was 6 to 9% too high, partly because their relaxed cells are denser than the measured ones."}, "notes": ["Local fields, which are strong in a molecule or a molecular ion, would lower the index most along its bonds, and can halve the birefringence. If p, d or f levels of I form a band edge, spin–orbit coupling mixes them, which can brighten a weak or forbidden transition, though not one that parity forbids.", "The onsets rest on HSE06's gap, which is too narrow in such crystals, and leave out excitons, which lower a real edge and so take back much of that error, or reverse it. In our two tests, that gap lay 0.3 and 0.4 eV above the measured edge of absorption.", "The remaining notes are on the crystal's structure and ground state.", "In a crystal of molecules, the gap in r²SCAN+rVV10 was typically 35 to 45% narrower than by G₀W₀ in our tests."], "caution": "Some of these results are doubtful; see the notes after them.", "structure": {"cell": {"a": 24.711, "c": 4.311}, "sites": [["As", "3a", 0, 0, 0.0132], ["S", "9b", 0.0919, 0.9081, 0.0921], ["S", "9b", 0.2018, 0.7982, 0.1401], ["S", "18c", 0.039, 0.2135, 0.3276], ["S", "18c", 0.0391, 0.4236, 0.7894], ["S", "18c", 0.1178, 0.3693, 0.3674], ["I", "9b", 0.2797, 0.7203, 0.3998]], "relaxed_in": "r²SCAN+rVV10", "starting_structure": "a measured one from the Crystallography Open Database"}, "values": {"refractive_index_at_long_wavelengths": 2.31, "electronic_permittivity": 5.35, "refractive_index_at_589_nm": 2.45, "refractive_index_at_589_nm_by_polarisation": {"across c": 2.62, "along c": 2.08}, "birefringence_at_long_wavelengths": 0.453, "birefringence_at_589_nm": 0.543, "abbe_number": 12, "onset_of_direct_absorption_at_1_per_μm_eV": 3.28, "onset_above_band_gap_eV": 0.41, "onset_of_direct_absorption_at_10_per_μm_eV": 3.48, "direct_absorption_at_589_nm_per_μm": 0, "efficiency_of_an_ideal_solar_cell_0.5_μm_thick_by_direct_absorption_percent": 2.0}, "measured": ["Measured: refractive index 2.3036 (at 589 nm, in the basal plane).", "Measured: refractive index 1.8636 (at 589 nm, along c)."], "ground_state": {"method": "r²SCAN+rVV10", "program": "dft", "energy_above_hull_meV_per_atom": 0, "magnetic_order": "none"}, "notes_on_the_results": {"notes": ["Every transition is moved up by 0.73 eV, which makes the least direct gap 3.23 eV, as in HSE06. The band gap in HSE06 is 2.87 eV, and without phonons nothing is absorbed between the two.", "The transition across r²SCAN+rVV10's least direct gap, at Γ, is forbidden or nearly so: its Kane energy 2|p|²/m is under 0.01 eV. The first transition at that point whose mean Kane energy is 1 eV or more lies 0.74 eV higher.", "The polarisations' onsets lie close together: their spread, from where one reaches 1 per μm to where all do, is 0.01 eV.", "Up to 10 eV, the mean ε₂, smoothed by 0.1 eV, has peaks of 7.3 at 4.3 eV, 8.2 at 5.6 eV, 6.6 at 6.2 eV and 5.6 at 8.6 eV.", "Sunlight (AM1.5G) offers 2.6 mA/cm² above the band gap of 2.87 eV, of which a film 500 nm thick on a mirror, with no reflection at its front, absorbs 0.9 by direct transitions. With only the radiative loss of a perfect absorber with that gap, a film's efficiency would be 2.0%. With so indirect a gap a real film also absorbs with a phonon's help, as silicon does, and could be far more efficient.", "Spin–orbit coupling, which is left out, narrows the least direct gap by 0.08 eV, and may move the onsets by as much."]}, "run_times": {"this_property": ["HSE06 single point with band energies (28 atoms, 28 k-points, bands at 2 k-points): 80 s on 32 vCPUs (Intel Xeon).", "r²SCAN+rVV10 single point with independent-particle optics (28 atoms, 28 k-points, 241 bands, k·p interpolation between the k-points): 3.2 min on 4 vCPUs (Intel Xeon).", "r²SCAN+rVV10 single point with independent-particle optics (28 atoms, 28 k-points, 1 k-point for the optics, 58 empty bands): 51 s on 16 vCPUs (AMD EPYC).", "Together these used 69 vCPU-minutes."]}}